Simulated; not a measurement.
{"formula": "Sc2TeS2", "space_group": "Immm", "property": "surface energy and band edges", "of": {"face": "(0 1 1)", "termination": "S, with Sc at 0.63 Å beneath it as cut"}, "method": {"name": "r²SCAN+rVV10 on a slab, with HSE06 for the band edges that are marked so", "program": "our DFT code", "known_error": "In our tests on ten faces, ionisation energies were on average 0.4 eV off in HSE06 and 0.8 in r²SCAN, and up to 1.1 and 1.7 too low (MgO), and seven faces' affinities 0.3 and 0.4 eV off on average, and up to 0.9 and 1.2; the surface energy is untested."}, "notes": ["The cut breaks 7.6 Sc–S (2.56 Å) bonds per nm², for the two new faces together.", "The slab is bare and stoichiometric. A learned potential (PET-OMat) chose its cut and starting positions, from which r²SCAN+rVV10 relaxed it, with its middle held. A reconstruction may have been missed.", "The values leave out spin–orbit coupling.", "The remaining notes are on the crystal's structure and ground state.", "Without spin–orbit coupling, a narrow gap in r²SCAN+rVV10 of a compound of Sb, Te, Hg or Tl can be too wide as well as too narrow."], "structure": {"cell": {"a": 3.9, "b": 5.079, "c": 12.531}, "sites": [["Sc", "4i", 0, 0, 0.1707], ["Te", "2b", 0, 0.5, 0.5], ["S", "4j", 0.5, 0, 0.3044]], "relaxed_in": "r²SCAN+rVV10", "starting_structure": "a calculated one, made by putting other elements into a structure from the Materials Project or the Crystallography Open Database and relaxing it with the learned potential PET-OMat", "slab": {"atoms": 25, "thickness_A": 23.5, "surface_cell": {"a": 3.9, "b": 7.04, "gamma": 73.9}}}, "values": {"surface_energy_J_per_m2": 0.52, "ionisation_energy_eV": 5.61, "electron_affinity_eV": 4.57, "ionisation_energy_hse06_eV": 5.82, "electron_affinity_hse06_eV": 4.29, "gap_at_face_eV": 1.04, "tensile_surface_stress_averaged_over_directions_N_per_m": 0.3, "outer_atoms_move_out_from_slab_middle_A": {"S": -0.05}}, "ground_state": {"method": "r²SCAN+rVV10", "program": "our DFT code", "energy_above_hull_meV_per_atom": 25, "magnetic_order": "none"}, "repeats": [{"of": "a slab", "report": ["VASP repeated this slab, with its atoms where our DFT code left them. Its figures, with our DFT code's in brackets, are: surface energy 0.52 J/m² (0.52 J/m²); surface stress 0.3 N/m (0.3 N/m); ionisation energy 5.61 eV (5.61 eV); electron affinity 4.57 eV (4.57 eV); ionisation energy in HSE06 5.80 eV (5.82 eV); electron affinity in HSE06 4.29 eV (4.29 eV).", "Its runs were for 2 slabs together."]}], "run_times": {"this_property": ["The learned potential PET-OMat, first guess at the structure, which DFT may not use (5 atoms): 8 s on 4 vCPUs (AMD EPYC).", "The learned potential PET-OMat, screening and relaxations of candidate slabs, 3 runs (at most 128 atoms): from 28 s (1 face) to 3.5 min (14 faces) on 16 vCPUs (AMD EPYC), summing to 4.8 min.", "Our DFT code, r²SCAN+rVV10 relaxation in a fixed cell, 2 runs (cell with vacuum, 5 steps): 23 s (15 atoms, 15 k-points) and 52 s (30 atoms, 10 k-points) on 4 vCPUs (Intel Xeon 6975P-C).", "Our DFT code, r²SCAN+rVV10 single point, 3 runs: from 4 s (5 atoms, 108 k-points) to 12 s (15 atoms, 18 k-points, cell with vacuum) on 4 vCPUs, summing to 20 s.", "Our DFT code, r²SCAN+rVV10 single point (30 atoms, 12 k-points, cell with vacuum): 17 s on 16 vCPUs (Intel Xeon).", "Our DFT code, r²SCAN+rVV10 relaxation in a fixed cell, 4 runs (cell with vacuum): from 24 s (30 atoms, 9 k-points, 5 steps) to 58 s (40 atoms, 10 k-points, 6 steps) on 16 vCPUs (Intel Xeon), summing to 2.5 min.", "Our DFT code, r²SCAN+rVV10 single point, 4 runs (cell with vacuum): from 17 s (25 atoms, 18 k-points) to 42 s (30 atoms, 16 k-points) on 16 vCPUs (Intel Xeon), summing to 2.1 min.", "Our DFT code, r²SCAN+rVV10 single point, 4 runs: from 15 s (10 atoms, 4×4×4 k-mesh) to 27 s (30 atoms, 4 k-points, cell with vacuum) on 4 vCPUs (Intel Xeon), summing to 86 s.", "Our DFT code, r²SCAN+rVV10 single point with band energies, 3 runs (cell with vacuum): from 17 s (25 atoms, 18 k-points, bands at 32 k-points) to 62 s (40 atoms, 16 k-points, bands at 20 k-points) on 16 vCPUs, summing to 2.1 min.", "Our DFT code, r²SCAN+rVV10 single point with band energies, 2 runs (5 atoms, bands at 1 k-point): 8 s (64 k-points) and 10 s (144 k-points) on 4 vCPUs (Intel Xeon).", "Our DFT code, HSE06 single point with band energies (5 atoms, 144 k-points, bands at 6 k-points): 17 s on 16 vCPUs (AMD EPYC).", "Our DFT code, HSE06 single point, 3 runs (cell with vacuum): from 32 s (15 atoms, 8 k-points) to 53 s (30 atoms, 4 k-points) on 16 vCPUs (Intel Xeon), summing to 2.2 min.", "Together these used 4.0 vCPU-hours.", "These runs were for 3 cuts of its faces together."]}}